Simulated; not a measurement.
{"formula": "FeP2O7", "space_group": "P2_1", "property": "magnetic ground state among collinear orders", "method": {"name": "r²SCAN+U (U = 2.5 eV on Fe)", "program": "dft", "known_error": "On oxides and halides with a U in our tests, it told rightly whether a magnet has a net moment or is an antiferromagnet in 158 of 184, missed measured ordered moments by 0.3 μB on average, and gave an order to 10 of 11 that really have none. Its competing phases and elements may have used one too. Put on one zero, their energies agreed within 0.13 meV per atom in nine of ten, but about one magnetic run in fifty ended in another state."}, "notes": ["The moments are spins alone, and a site's is that within a sphere whose radius is about 0.4 of its atom's shortest bond.", "A label such as O1 counts that element's sites, in the structure's order.", "In our tests on oxides, the gap in r²SCAN with a U missed measured ones by 0.5 eV on average, and was about as often too wide as too narrow."], "caution": "Some of these results are doubtful; see the notes after them.", "structure": {"cell": {"a": 4.979, "b": 8.231, "c": 6.852, "beta": 104.73}, "sites": [["Fe", "2a", 0.2161, 0, 0.2325], ["P", "2a", 0.2598, 0.7398, 0.6143], ["P", "2a", 0.3719, 0.3139, -0.0002], ["O", "2a", 0.0234, 0.6719, 0.6931], ["O", "2a", 0.1321, 0.4335, 0.966], ["O", "2a", 0.1464, 0.8441, 0.4321], ["O", "2a", 0.2809, 0.14, 0.0094], ["O", "2a", 0.4346, 0.8601, 0.7828], ["O", "2a", 0.4506, 0.6033, 0.583], ["O", "2a", 0.464, 0.8362, 0.1566]], "relaxed_in": "r²SCAN+U (U = 2.5 eV on Fe)", "starting_structure": "a calculated one from the Alexandria database"}, "values": {"magnetic_order": "antiferromagnetic", "kind_of_order_is_decided_in_this_method": true, "net_moment_μB_per_formula_unit": 0.0, "site_moments_μB": {"Fe": [4.05, -4.05], "O1": [0.24, -0.24], "O2": [0.24, -0.24], "O6": [0.2, -0.2], "O7": [0.19, -0.19]}, "list_of_orders": [{"order": "spins opposed in all of the Fe–Fe pairs at 4.96 Å, none at 5.32 Å and none at 5.73 Å", "energy_meV_per_magnetic_atom": -58}, {"order": "spins opposed in none of the Fe–Fe pairs at 4.96 Å, none at 5.32 Å and all at 5.73 Å", "energy_meV_per_magnetic_atom": -49}, {"order": "the ground state's order (spins opposed in none of the Fe–Fe pairs at 4.96 Å, all at 5.32 Å and all at 5.73 Å)", "energy_meV_per_magnetic_atom": -45}, {"order": "spins opposed in all of the Fe–Fe pairs at 4.96 Å, none at 5.32 Å and all at 5.73 Å", "energy_meV_per_magnetic_atom": -19.7}, {"order": "parallel spins", "energy_meV_per_magnetic_atom": 0}]}, "ground_state": {"method": "r²SCAN+U", "program": "dft", "energy_above_hull_meV_per_atom": 96}, "notes_on_the_results": {"notes": ["By their coarse meshes of k-points, the list's energies can be several meV off.", "Spins are parallel out to 4.98 Å, and opposed in all of the Fe–Fe pairs at 5.31 Å and in all at 5.75 Å. The spins form alternating (010) layers, 4.1 Å apart.", "This is the lowest state found from 21 collinear starts. The list's distances and energies, per Fe, are from rougher runs with fewer k-points, on one structure close to the final one. With the two compared states relaxed and with the full k-points, this state lies 14.9 meV per Fe below parallel spins. The order that is lowest in the list ends 3.6 meV per Fe above this one. The list leaves out further states, from −11.3 up.", "The electrons with a U may settle in several states, and this is the lowest that a search found in this cell."]}}